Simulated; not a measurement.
{"formula": "Al2O3", "space_group": "R-3c", "property": "a dopant's or impurity's charge states, levels and formation energy", "of": {"defect": "Sn on Al's site"}, "series": ["Guests on Al's site in Al2O3 (R-3c)", "Sn on Al's site in different crystals"], "results": {"r²SCAN": {"method": {"name": "r²SCAN supercell at one k-point, searched from several starting structures in PBEsol, corrected for its size, and set against HSE06's band edges, with the energies of the states that are stable or nearly so from a larger supercell of 190 atoms", "program": "VASP 6.6.1 for the supercells and the alignment of the band edges, and our DFT code for the host's permittivities, gap in HSE06 and competing phases, with our own scripts for the search, the relaxations and the size correction", "known_error": "As it's run here, 16 levels of single donors were 0.12 eV from measured ones on average, or 39% of their mean depth. It gave no value for 4 more, which may be the harder ones. The tests of the method as it's run here weren't blind: the calculation, and our rules for which values count, were refined after results on those cases had been seen, though nothing was fitted to them. With earlier builds and no larger supercell, a blind test missed our pass mark on 20 donors, whose depths were 0.15 eV from measured ones on average (75% of the mean depth). Formation energies were checked only for 8 interstitial 3d metals in Si, and were 0.43 eV (16%) from measured ones on average, and mostly too low.", "formation_energies": "They are VASP's, all lowered by 0.17 eV, which is our DFT code's difference from it on single points at a charge of +1, each with its own elements. That is because VASP's PAW files here are lighter."}, "values": {"host_band_gap_in_HSE06_eV": 8.11, "stable_charges": [1, -1], "further_charges_may_be_stable": true, "transition_levels": [{"charges": "+1/-1", "above_valence_band_eV": 5.9, "below_conduction_band_eV": 2.21}], "formation_energy_with_fermi_level_at_valence_band_top_eV": {"+1": -2.22, "0": 3.74, "-1": 9.59}, "formation_energy_with_fermi_level_in_mid_gap_eV": 1.83, "growth_for_these_energies": {"favours_the_defect": "most", "chemical_potentials_from_elements_at_0_K_eV": {"Sn": 0.0, "Al": -4.06}, "in_equilibrium_with": ["elemental Sn", "solid SnO₂ from the Materials Project"]}, "capture_of_a_carrier": {"charge_before": -1, "captures": "hole", "zero_phonon_line_eV": 5.85, "relaxation_energy_eV": 1.4, "mean_phonon_energy_meV": 77, "huang_rhys_factor": 18.0, "classical_barrier_to_nonradiative_capture_eV": 3.56, "emission_peak_if_radiative_eV": 4.45, "emission_width_at_300_K_eV": 0.81}}, "bader_charges": {"method": "Bader's partition of r²SCAN's density in our DFT code, on VASP's structures and spins, in units of e. They are usually much smaller than formal charges.", "by_the_cell's_charge": {"+1": {"guest": 2.6, "atom_that_it_replaces": 2.6, "nearest_neighbours": [{"element": "O", "count": 6, "mean_charge": -1.6, "in_the_perfect_crystal": -1.73}]}, "−1": {"guest": 1.47, "atom_that_it_replaces": 2.6, "nearest_neighbours": [{"element": "O", "count": 6, "mean_charge": -1.68, "in_the_perfect_crystal": -1.73}]}}}, "second_code": {"method": "Our DFT code repeated the stable states in r²SCAN as single points on VASP's structures and spins, with its own PAW files and its own energies of the elements. It then searched each for a lower electronic state, with the spin free and the atoms held. The structures, the band edges, any change in a larger supercell and any hydrogen-like estimate are taken from the first calculation, so those aren't checked.", "levels_above_valence_band": {"(+1/−1)": {"VASP_eV": 5.9, "dft_eV": 5.93, "difference_as_percent_of_the_gap": 0.3}}, "formation_energy_from_the_elements_in_mid_gap": {"VASP_eV": 6.06, "dft_eV": 5.89, "difference_as_percent": -2.7}, "search_by_charge": {"+1": "It found no state more than 0.05 eV lower.", "−1": "It found no state more than 0.05 eV lower."}}, "g0w0": {"method": "Our DFT code ran G₀W₀ from r²SCAN, without spin–orbit coupling, on the host's own cell, with a k-mesh of 3×3×3, and on the defect's closed shells, with the supercell's 80 sites and one k-point. A closed shell's quasiparticle gives the level with the atoms held, and our own code corrects that for the cell's size, taking its charge as a point. VASP's energy of the relaxation that follows is added where an electron leaves, and subtracted where one arrives. A level that takes several electrons at once is the mean of its steps. These levels weren't converged in the cell's size or checked against measurements, and a d or f level can depend strongly on the functional from which G₀W₀ starts.", "host's_gap_eV": 9.68, "levels": {"(+1/−1)": {"r²SCAN's_level_as_percent_of_HSE06's_gap": 73, "G₀W₀'s_level_above_its_valence_band_eV": 6.53, "as_percent_of_its_gap": 67, "steps": [{"from_charge": 1, "to_charge": 0, "G₀W₀'s_level_with_the_atoms_held_eV": 8.45, "r²SCAN's_relaxation_energy_eV": 1.69, "change_in_a_larger_supercell_eV": -0.08}, {"from_charge": -1, "to_charge": 0, "G₀W₀'s_level_with_the_atoms_held_eV": 5.18, "r²SCAN's_relaxation_energy_eV": 1.4, "change_in_a_larger_supercell_eV": -0.19}]}}}}, "HSE06": {"method": {"name": "HSE06 supercell at one k-point, with the atoms relaxed from where r²SCAN left them after a search in PBEsol, and corrected for its size, with r²SCAN's changes of energy in a larger supercell of 190 atoms", "program": "Our DFT code, after the semilocal runs in VASP 6.6.1, with our own scripts for the search, the relaxations and the size correction", "known_error": "As it's run here, 19 levels of single donors were 0.10 eV from measured ones on average, or 32% of their mean depth. It gave no value for 1 more, which may be the harder ones. The tests of the method as it's run here weren't blind: the calculation, and our rules for which values count, were refined after results on those cases had been seen, though nothing was fitted to them. With an earlier build of VASP, no larger supercell and the atoms held, a blind test missed our pass mark on 20 donors, whose depths were 0.13 eV from measured ones on average (59% of the mean depth)."}, "values": {"host_band_gap_eV": 8.12, "stable_charges": [1, -1], "transition_levels": [{"charges": "+1/-1", "above_valence_band_eV": 5.82, "below_conduction_band_eV": 2.3}]}}, "DD-RSH-CAM": {"method": {"name": "DD-RSH-CAM supercell at one k-point, with the atoms relaxed from where r²SCAN left them after a search in PBEsol, and corrected for its size, with r²SCAN's changes of energy in a larger supercell of 190 atoms", "program": "Our DFT code, after the semilocal runs in VASP 6.6.1, with our own scripts for the search, the relaxations and the size correction", "known_error": "As it's run here, 20 levels of single donors were 0.15 eV from measured ones on average, or 50% of their mean depth, and mostly too deep. The tests of the method as it's run here weren't blind: the calculation, and our rules for which values count, were refined after results on those cases had been seen, though nothing was fitted to them. With an earlier build of VASP, no larger supercell and the atoms held, a blind test missed our pass mark on 17 donors, whose depths were 0.19 eV from measured ones on average (79% of the mean depth)."}, "values": {"host_band_gap_eV": 9.99, "stable_charges": [1, -1], "transition_levels": [{"charges": "+1/-1", "above_valence_band_eV": 7.26, "below_conduction_band_eV": 2.73}]}}}, "agreement": "The functionals r²SCAN, HSE06 and DD-RSH-CAM agree that this defect can turn positive (a donor level) or negative (an acceptor level), and that it is stable at a charge of +1 and −1. A level counts here however deep it is, and needn't dope the crystal. Further charges may be stable in r²SCAN. The one level that can be compared is (+1/−1): r²SCAN, HSE06 and DD-RSH-CAM put it 73%, 72% and 73% of the way up their gaps, and differ by 1% of the gap. These results aren't independent: the hybrids start from r²SCAN's structures and spins, or from each other's, and try no other charge, and r²SCAN takes HSE06's band edges.", "formation_energy_from_the_elements_in_mid_gap": {"about": "The guest comes from its element at 0 K, and any atom that it replaces returns to its own, so no compound limits their chemical potentials. The Fermi level is in the middle of HSE06's gap, and each method has its own lowest charge there. The elements have r²SCAN's structures and magnetic orders in each method, but for weak moments and moves worth under 0.05 eV, and any change that r²SCAN found in a larger supercell is added in each. Unless it's noted otherwise, the r²SCAN and rev-vdW-DF2 values are VASP's, shifted by our DFT code's difference from it on single points in r²SCAN. The HSE06 value comes from the same code and supercells as its levels, with no dispersion forces. The rev-vdW-DF2 value comes from single points in VASP on r²SCAN's structures and spins, at each charge within 0.5 eV of the lowest in r²SCAN. HSE06's and rev-vdW-DF2's formation energies haven't been checked against measurements.", "r²SCAN": {"program": "VASP, shifted towards our DFT code", "charge": 1, "energy_eV": 5.89}, "HSE06": {"program": "our DFT code", "charge": 1, "energy_eV": 5.98, "by_charge_with_fermi_level_at_valence_band_top_eV": {"+1": 1.92, "−1": 13.56}}, "rev-vdW-DF2": {"program": "VASP, shifted towards our DFT code", "charge": 1, "energy_eV": 5.99}, "agreement": {"on_the_sign": "they agree", "spread_eV": 0.1, "spread_as_percent_of_the_mean_size": 2}}, "explaining_quantities": {"about": "These are for the first supercell, and the charges that came out stable, except those whose energy is only an estimate. Each functional relaxes from the last one's structure, and stops once it's predicted to gain under 8 meV more (16 in r²SCAN, after its first step), so distances may be a few hundredths of an Å off its own minimum, or still the last one's. One k-point can split bonds that should be equal, by as much as 6% for a soft centre in a narrow gap, and so a splitting of that size doesn't show a real distortion. A guest's move off its site may be false too. Orbitals are Kohn–Sham ones at the supercell's one k-point, which misses the band edges, and count from that functional's own valence-band top with no correction for the cell's charge, so they aren't transition levels. The nearest atoms needn't all be bonded.", "host_band_edges_on_r²SCAN's_structure_with_the_mean_potentials_aligned": {"r²SCAN": {"valence_band_top_eV": 0.0, "conduction_band_bottom_eV": 7.15}, "HSE06": {"valence_band_top_eV": -0.88, "conduction_band_bottom_eV": 7.23}}, "host_static_permittivity_in_r²SCAN_principal_values": [9.4, 9.4, 11.4], "r²SCAN": {"moments_and_shares": "within VASP's atomic spheres", "nearest_atoms_of_the_replaced_atom_Å": {"O": [1.86, 1.86, 1.86, 1.97, 1.97, 1.97]}, "by_charge": {"+1": {"no_atom_moved_in_this_functional": true, "nearest_atoms_Å": {"O": [1.96, 1.97, 1.97, 2.09, 2.09, 2.09]}, "guest_off_its_site_Å": 0.07, "largest_move_of_a_host_atom_Å": 0.15, "the_cell's_moment_μB": 0, "highest_filled_orbital": {"eV": -0.17, "percent_on_the_guest": 0}, "lowest_empty_orbital": {"eV": 6.18, "percent_on_the_guest": 43}}, "-1": {"no_atom_moved_in_this_functional": true, "nearest_atoms_Å": {"O": [2.14, 2.14, 2.14, 2.39, 2.39, 2.39]}, "guest_off_its_site_Å": 0.42, "largest_move_of_a_host_atom_Å": 0.45, "the_cell's_moment_μB": 0, "highest_filled_orbital": {"eV": 4.46, "percent_on_the_guest": 43}, "lowest_empty_orbital": {"eV": 7.95, "percent_on_the_guest": 36}}}}, "HSE06": {"moments_and_shares": "Hirshfeld's and Voronoi's, in our DFT code", "nearest_atoms_of_the_replaced_atom_Å": {"O": [1.86, 1.86, 1.86, 1.97, 1.97, 1.97]}, "by_charge": {"+1": {"nearest_atoms_Å": {"O": [1.96, 1.96, 1.96, 2.06, 2.06, 2.06]}, "guest_off_its_site_Å": 0.05, "largest_move_of_a_host_atom_Å": 0.13, "the_cell's_moment_μB": 0, "highest_filled_orbital": {"eV": -0.18, "percent_on_the_guest": 0}, "lowest_empty_orbital": {"eV": 7.65, "percent_on_the_guest": 31}}, "-1": {"nearest_atoms_Å": {"O": [2.14, 2.14, 2.14, 2.39, 2.39, 2.39]}, "guest_off_its_site_Å": 0.42, "largest_move_of_a_host_atom_Å": 0.44, "the_cell's_moment_μB": 0, "highest_filled_orbital": {"eV": 4.77, "percent_on_the_guest": 38}, "lowest_empty_orbital": {"eV": 8.95, "percent_on_the_guest": 20}}}}, "DD-RSH-CAM": {"moments_and_shares": "Hirshfeld's and Voronoi's, in our DFT code", "nearest_atoms_of_the_replaced_atom_Å": {"O": [1.86, 1.86, 1.86, 1.97, 1.97, 1.97]}, "by_charge": {"+1": {"nearest_atoms_Å": {"O": [1.96, 1.96, 1.96, 2.06, 2.06, 2.07]}, "guest_off_its_site_Å": 0.05, "largest_move_of_a_host_atom_Å": 0.13, "the_cell's_moment_μB": 0, "highest_filled_orbital": {"eV": -0.2, "percent_on_the_guest": 0}, "lowest_empty_orbital": {"eV": 9.78, "percent_on_the_guest": 29}}, "-1": {"nearest_atoms_Å": {"O": [2.14, 2.14, 2.14, 2.38, 2.38, 2.38]}, "guest_off_its_site_Å": 0.41, "largest_move_of_a_host_atom_Å": 0.44, "the_cell's_moment_μB": 0, "highest_filled_orbital": {"eV": 5.36, "percent_on_the_guest": 40}, "lowest_empty_orbital": {"eV": 10.95, "percent_on_the_guest": 17}}}}}, "structure": {"host": {"relaxed_in": "r²SCAN", "relaxed_by": "our DFT code", "cell": {"a": 4.759, "c": 12.996}, "sites": [["Al", "12c", 0, 0, 0.1481], ["O", "18e", 0.3064, 0, 0.25]], "starting_structure": "a measured one from the Crystallography Open Database"}, "defect_in_r²SCAN": {"supercell_vectors_Å": [[-4.759, -8.244, 0.0], [-9.519, 0.0, 0.0], [-4.759, -2.748, -8.664]], "the_16_nearest_atoms_from_the_guest_by_charge_Å": {"+1": [["O", 0.99, 1.5, -0.79], ["O", -1.79, 0.1, -0.79], ["O", 0.81, -1.61, -0.79], ["O", -0.79, 1.28, 1.45], ["O", 1.51, 0.05, 1.45], ["O", -0.71, -1.33, 1.45], ["Al", 0.0, 0.0, 2.79], ["Al", -2.46, 1.41, 0.58], ["Al", 2.45, 1.42, 0.58], ["Al", 0.01, -2.84, 0.58], ["O", -1.65, 2.61, -0.76], ["O", 3.09, 0.12, -0.76], ["O", -1.44, -2.74, -0.76], ["Al", -0.02, 2.8, -1.64], ["Al", 2.43, -1.39, -1.64], ["Al", -2.42, -1.42, -1.65]], "-1": [["O", -2.09, 0.1, -0.43], ["O", 1.13, 1.76, -0.42], ["O", 0.96, -1.87, -0.42], ["O", -0.82, 1.31, 1.82], ["O", 1.54, 0.05, 1.83], ["O", -0.73, -1.36, 1.83], ["Al", 2.4, 1.42, 0.93], ["Al", -2.43, 1.37, 0.93], ["Al", 0.02, -2.79, 0.93], ["Al", 0.0, 0.0, 2.97], ["O", 1.65, -0.11, -2.55], ["O", -0.74, 1.48, -2.55], ["O", -0.92, -1.38, -2.55], ["Al", 2.44, -1.4, -1.28], ["Al", -0.01, 2.82, -1.28], ["Al", -2.44, -1.42, -1.29]]}}}, "notes": {"on all the methods": ["Charges from +1 to −1 were calculated, in a supercell of 80 atoms whose images lie 9.5 Å apart. There, at one mean-value k-point, away from Γ, VASP relaxed 25 defect structures with PBEsol, and then, with r²SCAN, the best at each charge that the defect held. A relaxation stops, often at its first step in the second functional, once it is predicted to gain under 4 meV more in the first or 8 meV in the second (16 after its first step), and that gain is counted. One that runs out of steps may have up to 50 meV left. The size correction (after Kumagai and Oba) uses a static permittivity of 9.4 to 11.4 by axis. Of the structures in PBEsol, 12 began from random distortions, at charges of +1, 0 and −1. Where PBEsol left other forms near the best there, the lowest few were relaxed in r²SCAN too. That stage found no clearly lower state that is counted.", "Only the nearest neighbours are listed, so longer bonds may be left out.", "Every value leaves out spin–orbit coupling, which in r²SCAN hardly changes the host's gap.", "The host was relaxed with its symmetry kept. On a coarser k-mesh that both codes took, VASP's gap with the supercell's PAW files differs from our DFT code's in HSE06 by −0.025 eV (−0.3%), and in DD-RSH-CAM by −0.117 eV (−1.2%). The conduction-band bottom is set by our DFT code's gap, so depths below it from VASP's cells would change by as much against VASP's own.", "DD-RSH-CAM's share of exact exchange comes from the electronic permittivity in r²SCAN, and wasn't made self-consistent. Fitted to the screening in the random-phase approximation on r²SCAN's bands, its inverse range is 1.56 Å⁻¹.", "The search can still miss a lower structure. In 91 settled defects of a random sample, twelve further random starting structures at each charge that they held lowered the least energy at some Fermi level by over 0.1 eV in 11, in r²SCAN's first supercell. The median of those falls was 0.4 eV (17% of the gap), and the largest 1.9 eV. Counting unstable charges too, 27 of 424 states fell by over 0.1 eV. This record's values include no such further random structures.", "To scale any error here, 0.1 eV is 1.2% of this crystal's gap in HSE06. The tests and other runs of ours that the methods' notes cite mostly used earlier builds of the programs."], "on r²SCAN": ["Aligned by the mean electrostatic potential, HSE06's valence-band top lies 0.88 eV below r²SCAN's, and its conduction-band bottom 0.07 eV above r²SCAN's, whose gap is 7.15 eV with the supercell's settings. Unless it is said below, a deep level stays put while those edges move, so its depth changes by that edge's shift.", "With r²SCAN, VASP also relaxed the states that are stable or nearly so in a larger supercell, of 190 atoms whose images lie 12.7 Å apart, and corrected them likewise. That changed their energies by −0.02 eV at +1, −0.10 eV at 0 and −0.29 eV at −1. The results include those changes, while the structures and the relaxation that follows a capture are the first cell's. Any other charge takes the change of the nearest one that was repeated. Counting from the valence-band top, the first cell alone gave (+1/−1) at 6.04 eV. A still larger cell might move (+1/−1) by up to as much again, either way.", "The level (+1/−1) takes more than one electron at once, but there the charge 0 lies 0.05 eV higher, so near that a negative U isn't shown.", "At a charge of +1, it has 6 O at 1.96 to 2.09 Å, where Al had 6 O at 1.86 to 1.97 Å. At a charge of −1, it has 6 O at 2.14 to 2.39 Å, where Al had 6 O at 1.86 to 1.97 Å, and lies 0.4 Å off the site.", "At a charge of −1 the defect can capture a hole from the valence-band top, which frees 5.85 eV. The atoms then move, by 2.1 amu^½ Å in mass-weighted distance, and give 1.40 eV to phonons, so the emission peaks at 4.45 eV. Of that relaxation, 0.49 eV is the correction for the cell's size, mostly for the ions' polarisation beyond it. The motion and its forces are only those within the cell. By the forces that set off that motion, the phonons' mean energy is 77 meV, and so the Huang–Rhys factor is 18. That makes the band 0.77 eV wide at half its height in the cold, and 0.81 eV at 300 K. The two states' parabolas cross 3.6 eV up, which is the classical barrier to capture without light. Any error in HSE06's gap passes into these energies. This capture is at the level (0/−1), 5.85 eV above the valence-band top and 2.26 eV below the conduction-band bottom. That isn't among the levels above, since the state at a charge of 0 misses being stable by 0.05 eV where it comes nearest. In that state, with one unpaired electron and 42% of the atoms' spin on one Sn, it has 6 O at 2.06 to 2.23 Å, where Al had 6 O at 1.86 to 1.97 Å. Stiff modes rule the phonons' mean energy, so the Huang–Rhys factor is a lower bound. The hole is taken from its band's edge, though by this method it first traps itself in this crystal, by 0.80 eV, which would lower the zero-phonon line by as much. In our tests of an earlier version of this method in GaN, emission peaks were 0.15 to 0.9 eV too low, or 4 to 26% of its gap.", "O₂ is taken as no richer than at 1000 K and 1 bar, and all else is at 0 K. With the Fermi level less than 2.22 eV above the valence-band top its energy is below zero, so it would form until it had pushed the Fermi level back.", "HSE06 often makes so wide a gap too narrow, by a few tenths of an eV or, in the widest, by over 2 eV, so levels may lie further from one edge or both than is given, and one just inside the true gap may be missed. The edges' error also passes into the formation energies of charged states, and of those with a shallow or localised carrier.", "The chemical potentials rest on energies at 0 K in r²SCAN, by our DFT code, of the elements, the host and any competing phases, each relaxed within its symmetry and searched for lower magnetic states in small cells. Those phases were picked from lists of known and predicted crystals by earlier calculations and learned potentials' estimates, so one may have been missed. Unmeasured cells that seem to be only the host with a little of the guest weren't counted."], "on HSE06": ["Our DFT code then relaxed the perfect cell and three of the defect's structures in HSE06, on the same lattice. The perfect cell's atoms hardly moved. The valence-band top and the gap of 8.12 eV are HSE06's by our DFT code for the crystal's own cell, whose atoms were relaxed likewise, but on a k-mesh and with its symmetry kept. That widened the gap by 0.01 eV.", "At each structure's end our DFT code searched for a lower electronic state, with the net spin free. The atoms were held in that search, so it can miss a state that is lower only once they have moved. For the states that count it found none more than 0.03 eV lower.", "With r²SCAN, VASP also relaxed the states that are stable or nearly so in a larger supercell, of 190 atoms whose images lie 12.7 Å apart, and corrected them likewise. That changed their energies by −0.02 eV at +1, −0.10 eV at 0 and −0.29 eV at −1. HSE06 wasn't run in that cell, and its energies at those charges are given the same changes. A still larger cell might move a level by up to as much again, either way. Any other charge takes the change of the nearest one that was repeated.", "As the Fermi level rises through the gap, the defect's charge goes from +1 to −1. (+1/−1) lies 5.82 eV above the valence-band top and 2.30 eV below the conduction-band bottom. It takes more than one electron at once (negative U), and there the charge 0 lies 0.12 eV higher.", "Counting from the valence-band top, the study from r²SCAN's energies, in HSE06's gap of 8.11 eV on r²SCAN's structure, has (+1/−1) at 5.90 eV.", "At a charge of +1, it has 6 O at 1.96 to 2.06 Å, where Al had 6 O at 1.86 to 1.97 Å. At a charge of −1, it has 6 O at 2.14 to 2.39 Å, where Al had 6 O at 1.86 to 1.97 Å, and lies 0.4 Å off the site.", "The defect's own relaxation in HSE06 gained 0.01 eV at +1, 0.01 eV at 0 and 0.01 eV at −1.", "The following capture's numbers are only for information, and aren't settled, since one of its two states isn't counted as stable. At a charge of −1 the defect can capture a hole from the valence-band top, which frees 5.71 eV. The atoms then move, by 2.3 amu^½ Å in mass-weighted distance, and give 1.43 eV to phonons, so the emission peaks at 4.28 eV. Of that relaxation, 0.49 eV is the correction for the cell's size, mostly for the ions' polarisation beyond it. The motion and its forces are only those within the cell. By the forces that set off that motion, the phonons' mean energy is 77 meV, and so the Huang–Rhys factor is 19. That makes the band 0.78 eV wide at half its height in the cold, and 0.82 eV at 300 K. The two states' parabolas cross 3.2 eV up, which is the classical barrier to capture without light. Any error in HSE06's gap passes into these energies. This capture is at the level (0/−1), 5.71 eV above the valence-band top and 2.41 eV below the conduction-band bottom. That isn't among the levels above, since the state at a charge of 0 misses being stable by 0.12 eV where it comes nearest. In that state, with one unpaired electron and 39% of the atoms' spin on one Sn, it has 6 O at 2.05 to 2.21 Å, where Al had 6 O at 1.86 to 1.97 Å.", "HSE06 often makes so wide a gap too narrow, by a few tenths of an eV or, in the widest, by over 2 eV, so levels may lie further from one edge or both than is given, and one just inside the true gap may be missed."], "on DD-RSH-CAM": ["Our DFT code then relaxed the perfect cell and three of the defect's structures in DD-RSH-CAM, on the same lattice. The perfect cell's atoms hardly moved. The valence-band top and the gap of 9.99 eV are DD-RSH-CAM's by our DFT code for the crystal's own cell, whose atoms were relaxed likewise, but on a k-mesh and with its symmetry kept. That widened the gap by 0.01 eV. DD-RSH-CAM's share of exact exchange falls from 100% at short range to 32% at long range, which is the inverse of the crystal's electronic permittivity, and is half way between at 0.3 Å.", "At each structure's end our DFT code searched for a lower electronic state, with the net spin free. The atoms were held in that search, so it can miss a state that is lower only once they have moved. For the states that count it found none more than 0.03 eV lower.", "With r²SCAN, VASP also relaxed the states that are stable or nearly so in a larger supercell, of 190 atoms whose images lie 12.7 Å apart, and corrected them likewise. That changed their energies by −0.02 eV at +1, −0.10 eV at 0 and −0.29 eV at −1. DD-RSH-CAM wasn't run in that cell, and its energies at those charges are given the same changes. A still larger cell might move a level by up to as much again, either way. Any other charge takes the change of the nearest one that was repeated.", "As the Fermi level rises through the gap, the defect's charge goes from +1 to −1. (+1/−1) lies 7.26 eV above the valence-band top and 2.73 eV below the conduction-band bottom. It takes more than one electron at once (negative U), and there the charge 0 lies 0.14 eV higher.", "Counting from the valence-band top, the study from r²SCAN's energies, in HSE06's gap of 8.1 eV, has (+1/−1) at 5.90 eV. That puts (+1/−1) 2.21 eV below HSE06's conduction-band bottom.", "At a charge of +1, it has 6 O at 1.96 to 2.07 Å, where Al had 6 O at 1.86 to 1.97 Å. At a charge of −1, it has 6 O at 2.14 to 2.38 Å, where Al had 6 O at 1.86 to 1.97 Å, and lies 0.4 Å off the site.", "The defect's own relaxation in DD-RSH-CAM gained 0.03 eV at +1, 0.02 eV at 0 and 0.02 eV at −1.", "The following capture's numbers are only for information, and aren't settled, since one of its two states isn't counted as stable. At a charge of −1 the defect can capture a hole from the valence-band top, which frees 7.12 eV. The atoms then move, by 2.3 amu^½ Å in mass-weighted distance, and give 1.50 eV to phonons, so the emission peaks at 5.62 eV. Of that relaxation, 0.50 eV is the correction for the cell's size, mostly for the ions' polarisation beyond it. The motion and its forces are only those within the cell. By the forces that set off that motion, the phonons' mean energy is 78 meV, and so the Huang–Rhys factor is 19. That makes the band 0.80 eV wide at half its height in the cold, and 0.85 eV at 300 K. The two states' parabolas cross 5.3 eV up, which is the classical barrier to capture without light. Any error in DD-RSH-CAM's gap passes into these energies. This capture is at the level (0/−1), 7.12 eV above the valence-band top and 2.87 eV below the conduction-band bottom. That isn't among the levels above, since the state at a charge of 0 misses being stable by 0.14 eV where it comes nearest. In that state, with one unpaired electron and 39% of the atoms' spin on one Sn, it has 6 O at 2.06 to 2.20 Å, where Al had 6 O at 1.86 to 1.97 Å.", "In our tests on oxides of Zn, Cd or main-group metals, DD-RSH-CAM's gap was usually wider than the measured one, in nine of them by 0.7 eV on average. So this gap may be too wide, and levels may lie nearer one edge or both than is given."]}, "run_times": ["HSE06 single point, with a search for lower states, in our DFT code (80 atoms): 145 s on 8 vCPUs (AMD EPYC).", "HSE06 relaxation, with a search for lower states, in our DFT code, 4 runs (80 atoms): 60 to 531 s each on 8 vCPUs (AMD EPYC).", "HSE06 band edges of the host in our DFT code (10 atoms): 10 s on 16 vCPUs (AMD EPYC).", "HSE06 relaxation of the host's own cell in our DFT code (10 atoms): 27 s on 8 vCPUs (Intel Xeon).", "HSE06 band edges of the host in our DFT code (10 atoms): 23 s on 8 vCPUs (AMD EPYC).", "DD-RSH-CAM single point, with a search for lower states, in our DFT code (80 atoms): 190 s on 8 vCPUs (AMD EPYC).", "DD-RSH-CAM relaxation, with a search for lower states, in our DFT code, 4 runs (80 atoms): 142 to 816 s each on 8 vCPUs (AMD EPYC).", "DD-RSH-CAM band edges of the host in our DFT code (10 atoms): 16 s on 16 vCPUs (AMD EPYC).", "DD-RSH-CAM relaxation of the host's own cell in our DFT code (10 atoms): 128 s on 8 vCPUs (Intel Xeon).", "DD-RSH-CAM band edges of the host in our DFT code (10 atoms): 110 s on 8 vCPUs (Intel Xeon).", "HSE06 single point, with a search for lower states, in our DFT code (80 atoms): 13 s on one H200.", "DD-RSH-CAM single point, with a search for lower states, in our DFT code (80 atoms): 16 s on one H200.", "HSE06 single point of a reference in our DFT code, 2 runs (1 to 2 atoms): 11 to 22 s each on 8 vCPUs (AMD EPYC).", "r²SCAN single point, with a search for lower states, in our DFT code, 3 runs (80 atoms): 42 to 46 s each on 8 vCPUs (AMD EPYC, Intel Xeon).", "r²SCAN single point of a reference in our DFT code, 2 runs (1 to 2 atoms): 3 s each on 8 vCPUs (AMD EPYC).", "G₀W₀ of the host in our DFT code (10 atoms): 29 s on 16 vCPUs (Intel Xeon).", "G₀W₀ of a doped supercell in our DFT code, 2 runs (80 atoms): 56 to 128 s each on 16 vCPUs (AMD EPYC)."]}